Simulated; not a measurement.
{"formula": "SrB2Cl8", "space_group": "C2/c", "property": "effective masses", "method": {"name": "r²SCAN+rVV10 without spin–orbit coupling or phonons, as the bare bands' conductivity masses, averaged over each edge's carriers at 300 K", "program": "The DFT code and BoltzTraP2 26.3.1", "known_error": "We have no test on bands as narrow as its holes', whose masses depend strongly on the functional, and whose real carriers often hop as small polarons, while in our tests the electrons' masses of 12 semiconductors were 8% off HSE06's."}, "notes": ["A carrier's mass is the harmonic mean over directions.", "The distance to the next band is the least at one k-point, among the states within 0.1 eV of the edge.", "Values are capped at 50 mₑ. A heavier mass is only rough, and the interpolation's noise can make it far too light.", "Coordinates of k are in the reciprocal axes of the conventional cell.", "The remaining notes are on the crystal's structure and ground state.", "The gap of a halide in r²SCAN+rVV10 is typically 25 to 35% too narrow, by our tests."], "structure": {"cell": {"a": 15.571, "b": 8.928, "c": 9.802, "beta": 127.92}, "sites": [["Sr", "4e", 0, 0.0402, 0.25], ["B", "8f", 0.1031, 0.2621, 0.0643], ["Cl", "8f", 0.0455, 0.1918, 0.5762], ["Cl", "8f", 0.1109, 0.4417, -0.0077], ["Cl", "8f", 0.1505, 0.2677, 0.2923], ["Cl", "8f", 0.1857, 0.118, 0.0529]], "relaxed_in": "r²SCAN+rVV10", "starting_structure": "a calculated one from the Alexandria database"}, "values": {"electron_mass_mₑ": 2.9, "electron_masses_by_direction_mₑ": {"along c": 1.9, "normal to the bc plane": 3.8, "along b": 4.5}, "electron_density_of_states_mass_mₑ": 3.9, "effective_density_of_conduction_states_at_300_K_per_cm3": 1.9e+20, "conduction_bottom_at": "near k = (1, 0, −0.3)", "distance_to_the_next_conduction_band_eV": 0.0, "hole_mass_mₑ": 20, "hole_masses_by_direction_mₑ": {"along b": 8.5, "at 8° from a": 40, "at 8° from the normal to the ab plane": "over 50"}, "hole_density_of_states_mass_mₑ": 18, "effective_density_of_valence_states_at_300_K_per_cm3": 2e+21, "valence_top_at": "zone-boundary point k = (0.5, 0.5, 0)", "distance_to_the_next_valence_band_eV": 0.0}, "ground_state": {"method": "r²SCAN+rVV10", "program": "dft", "energy_above_hull_meV_per_atom": 37, "magnetic_order": "none"}, "notes_on_the_results": {"notes": ["Holes, whose edge lies at the zone-boundary point k = (0.5, 0.5, 0): 8.54 mₑ along b, 40.3 at 8° from a and 90 at 8° from the normal to the ab plane, with a harmonic mean of 19.6. Their density-of-states mass, with all bands and valleys, is 18.4 mₑ. At the edge's own wavevector, the next band lies 0.05 eV lower. Among the states within 0.1 eV of the edge, that vertical distance falls to zero."]}, "run_times": {"this_property": ["r²SCAN+rVV10 single point with band energies, 6 runs (22 atoms, 24 k-points): from 14 s (bands at 53 k-points) to 68 s (bands at 320 k-points) on 16 vCPUs (Intel Xeon), summing to 3.3 min.", "r²SCAN+rVV10 single point with band energies (22 atoms, 24 k-points, bands at 2 k-points): 20 s on 4 vCPUs (Intel Xeon).", "BoltzTraP2, band interpolation and Boltzmann transport (22 atoms, 12 bands, 490 irreducible k-points): 14 s on 4 vCPUs (AMD EPYC).", "Together these used 55 vCPU-minutes."]}}